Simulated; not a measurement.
{"material": "Im-3m Mo(110) on Fm-3m YB₁₂(110)", "family": "joints between two conductors", "design": {"substrate": "YB12", "film": "Mo", "fit": 1}, "method": "One abrupt interface between two stoichiometric slabs in vacuum, at 0 K, with the film strained to the substrate. Indices are on the axes of each space group's standard setting. Each crystal was relaxed beforehand in r²SCAN+rVV10 in VASP. The learned potential PET-MAD ranked its faces and endings, and with D3 chose the arrangement, and but for magnetic metals and some other magnets set the film's thinning and inner displacements and each slab's far face, which DFT holds as they are. r²SCAN+rVV10 in our DFT code (PAW, 480 eV, dipole correction) relaxed up to 6 Å on each side of the interface, and the same atoms of each slab alone, for up to three pairs of endings. The values are those of the pair with the highest work of separation less the cost of its two cuts, which is the potential's less what the bare slabs gain in DFT.", "check_against_measurements": {"summary": "The works were compared with published values for 30 pairs. The 6 pairs of solid elements, whose values rest on estimated surface energies, were 0.27 J/m² off (root mean square), but the 24 of a metal on a carbide, nitride or boride, mostly measured as liquid drops and then raised by 28% (the median by which the solid metals' calculated surface energies exceed their liquids' measured surface tensions), were 1.3 J/m² too high on average, and their differences hardly beat predicting none (1.15 against 1.26 J/m²). The work functions of 41 faces, nearly all of elements, were 0.31 eV off, and 0.11 eV too low on average. Works between other compounds, and the distance, are unchecked. About a fifth of the library was added after this comparison: most of its magnets, ordered alloys and semimetals, every crystal of over 24 atoms, and those with Pr, Nd or a noble gas.", "properties": {"work of separation": {"bar": "missed, with an error in a change of 1.18 J/m², against a bar of 0.45 and 1.44 for predicting no change", "least_change_taken_as_resolved": "1.45 J/m²"}, "contact potential": {"bar": "missed, with an error in a change of 0.41 eV, against a bar of 0.30 and 0.82 for predicting no change", "least_change_taken_as_resolved": "0.45 eV"}}}, "warnings": ["Nothing tests how far the two crystals would react in time, or whether this interface could be grown. Other faces, endings or oxygen contents can give very different values."], "caution": "Some of these results are doubtful; see the notes after them.", "substrate": {"formula": "YB12", "space_group": "Fm-3m", "lattice_lengths_A": [7.488, 7.488, 7.488], "face": "(110)", "cells_in_the_ending": 1, "outer_planes_before_relaxing": "B₂, B₃ at 0.9 Å, YB₂ at 1.8 Å, B₅ at 2.6 Å (the cut goes through a plane of B₅, and leaves it partly filled, with B₂)", "on_the_relaxed_bare_face": "each element's outermost atom lies at a depth of 0.0 Å for B and 1.3 Å for Y", "bare_work_function_eV": 5.0}, "film": {"formula": "Mo", "space_group": "Im-3m", "lattice_lengths_A": [3.149, 3.149, 3.149], "face": "(110)", "cells_in_the_ending": 1, "outer_planes_before_relaxing": "Mo, Mo at 2.2 Å", "note": "The lattice lengths are the unstrained crystal's, and the bare levels the strained film's.", "bare_work_function_eV": 4.84}, "fit": "6 cells of Mo(110) on 1 of YB₁₂(110), with [1-1-1] along [1-10], in 39.6 Å² and 88 atoms; the film is strained by −2.9% and −2.9% in the plane and +2.0% along its normal", "values": {"work_of_separation_J_per_m2": 5.55, "shortest_distance_across_A": 2.14, "contact_potential_eV": -0.16}, "standard_errors": {"work_of_separation_J_per_m2": 0.74, "contact_potential_eV": 0.72, "shortest_distance_across_A": 0.04}, "definitions": {"work_of_separation_J_per_m2": "The energy to part the interface into two relaxed slabs, with the film still strained.", "shortest_distance_across_A": "The shortest distance between an atom of the substrate and one of the film.", "contact_potential_eV": "The film's work function less the substrate's, on the bare faces that join.", "standard_errors": "Rough allowances for tied endings, a field in a slab, charge in r²SCAN's bands or a semimetal's gap on the k-mesh. They aren't statistical, and leave out the method's own error."}, "search": ["the learned potential PET-MAD, with D3's dispersion, relaxed 30 placings of 3 pairs of endings, and has a work of separation of 4.54 J/m² for this one", "YB₁₂ ends, before relaxing and in one cell of its face, in B₂, B₃ at 0.9 Å, YB₂ at 1.8 Å, B₅ at 2.6 Å (the cut goes through a plane of B₅, and leaves it partly filled, with B₂)"], "other_endings": ["in the same DFT with YB₁₂ ending in B₅, B₅ at 0.9 Å, YB₂ at 1.8 Å, B₅ at 2.7 Å, which ranks 0.28 J/m² behind: contact potential −0.47 eV and work of separation 5.05 J/m², with a bare work function of 5.31 eV for YB₁₂ and Mo–B nearest across (its joined cell's furthest atom, of B, moved 0.39 Å)", "in the same DFT with YB₁₂ ending in YB₂, B₅ at 0.9 Å, B₅ at 1.8 Å, YB₂ at 2.6 Å, which ranks 1.31 J/m² behind: contact potential +1.29 eV and work of separation 4.06 J/m², with a bare work function of 3.55 eV for YB₁₂ and Mo–B nearest across (its joined cell's furthest atom, of Mo, moved 0.39 Å)", "another pair of endings ties with the first, in this ranking or in the potential's alone, so its values could have come first"], "bonding": "shortest distance across 2.14 Å (Mo–B, the film's atom first); contacts within 1.17 times their covalent radii and 0.7 Å of both atoms' shortest: Mo–B 70.6 per nm² at 2.14–2.43 Å", "structure": {"cell_A": [[5.295, 0.0, 0.0], [0.0, 7.488, 0.0], [0.0, 0.0, 38.4]], "symbols": "B B B B B Y B B B B B B B B B B B B Y B B B B B B B B B B B B Y B B B B B B B B B B B B Y B B B B B B B Mo Mo Mo Mo Mo Mo Mo Mo Mo Mo Mo Mo Mo Mo Mo Mo Mo Mo Mo Mo Mo Mo Mo Mo Mo Mo Mo Mo Mo Mo Mo Mo Mo Mo Mo Mo", "substrate_atoms": 52, "positions_from_the_learned_potential_A": [[4.66, 2.07, 7.53], [1.0, 2.27, 7.61], [3.63, 0.93, 8.0], [2.01, 1.12, 8.17], [0.04, 3.43, 8.07], [2.69, 3.71, 8.92], [4.47, 7.44, 9.15], [0.98, 7.45, 9.2], [5.29, 3.75, 9.74], [1.84, 6.11, 9.79], [3.46, 1.36, 9.81], [1.74, 1.35, 9.93], [3.53, 6.15, 9.82], [0.94, 4.91, 10.64], [4.36, 2.57, 10.67], [0.88, 2.56, 10.73], [4.41, 4.93, 10.66], [2.62, 0.02, 10.68], [5.29, 7.48, 11.6], [1.79, 3.75, 11.68], [3.51, 3.75, 11.67], [2.65, 7.48, 12.42], [4.42, 2.45, 12.46], [0.88, 5.04, 12.44], [4.41, 5.04, 12.46], [0.89, 2.47, 12.5], [3.54, 1.25, 13.29], [1.74, 6.24, 13.32], [3.53, 6.23, 13.29], [1.75, 1.27, 13.34], [0.04, 3.74, 13.36], [2.66, 3.74, 14.21], [4.38, 7.49, 14.23], [0.8, 0.0, 14.17], [0.09, 3.72, 15.11], [1.69, 6.31, 15.11], [3.48, 1.31, 15.06], [1.67, 1.19, 15.14], [3.47, 6.19, 15.05], [0.82, 5.09, 15.98], [4.37, 2.46, 16.0], [0.78, 2.33, 16.1], [4.34, 4.98, 15.9], [2.69, 0.03, 15.96], [5.24, 7.45, 16.78], [1.69, 3.72, 16.61], [3.42, 3.64, 16.81], [2.59, 0.09, 17.66], [0.94, 4.74, 17.76], [4.34, 4.89, 17.66], [1.76, 6.23, 18.34], [3.52, 6.25, 18.29], [4.57, 6.61, 30.87], [0.16, 5.36, 28.66], [4.57, 6.61, 26.39], [0.16, 5.36, 24.14], [4.55, 6.61, 21.9], [0.06, 5.36, 19.67], [0.16, 1.62, 30.87], [1.04, 0.37, 28.66], [0.16, 1.62, 26.39], [1.05, 0.38, 24.11], [0.15, 1.65, 21.83], [1.07, 0.37, 19.67], [1.04, 4.12, 30.87], [1.92, 2.87, 28.66], [1.04, 4.12, 26.39], [1.92, 2.85, 24.13], [1.04, 4.09, 21.87], [1.89, 2.63, 18.5], [1.92, 6.61, 30.87], [2.81, 5.36, 28.66], [1.92, 6.61, 26.39], [2.79, 5.36, 24.14], [1.92, 6.6, 21.88], [2.72, 4.86, 19.71], [2.81, 1.62, 30.87], [3.69, 0.37, 28.66], [2.8, 1.62, 26.39], [3.7, 0.38, 24.12], [2.78, 1.67, 21.83], [3.73, 0.44, 19.68], [3.69, 4.12, 30.87], [4.57, 2.87, 28.66], [3.69, 4.12, 26.39], [4.58, 2.86, 24.13], [3.73, 4.08, 21.94], [4.58, 2.7, 18.5]], "relaxed_positions_A": [[4.66, 2.07, 7.53], [1.0, 2.27, 7.61], [3.63, 0.93, 8.0], [2.01, 1.12, 8.17], [0.04, 3.43, 8.07], [2.69, 3.71, 8.92], [4.47, 7.44, 9.15], [0.98, 7.45, 9.2], [5.29, 3.75, 9.74], [1.84, 6.11, 9.79], [3.46, 1.36, 9.81], [1.74, 1.35, 9.93], [3.53, 6.15, 9.82], [0.94, 4.91, 10.64], [4.36, 2.57, 10.67], [0.88, 2.56, 10.73], [4.41, 4.93, 10.66], [2.62, 0.02, 10.68], [5.29, 7.48, 11.6], [1.79, 3.75, 11.68], [3.51, 3.75, 11.67], [2.65, 7.48, 12.42], [4.42, 2.45, 12.46], [0.88, 5.04, 12.44], [4.41, 5.04, 12.46], [0.89, 2.47, 12.5], [3.55, 1.24, 13.32], [1.75, 6.24, 13.3], [3.54, 6.24, 13.31], [1.77, 1.26, 13.35], [-0.01, 3.75, 13.33], [2.65, 3.74, 14.29], [4.45, 7.47, 14.23], [0.85, -0.02, 14.23], [-0.01, 3.72, 15.02], [1.74, 6.19, 15.08], [3.56, 1.22, 15.13], [1.72, 1.22, 15.15], [3.56, 6.2, 15.09], [0.89, 4.99, 15.92], [4.45, 2.47, 16.01], [0.84, 2.47, 16.03], [4.4, 4.99, 15.92], [2.64, -0.11, 16.02], [5.29, 7.32, 16.82], [1.75, 3.77, 16.91], [3.54, 3.78, 16.9], [2.62, -0.24, 17.84], [0.88, 4.87, 17.76], [4.4, 4.88, 17.77], [1.78, 6.07, 18.67], [3.49, 6.06, 18.66], [4.79, 6.97, 30.76], [0.37, 5.72, 28.55], [4.78, 6.96, 26.29], [0.37, 5.71, 24.04], [4.78, 6.99, 21.82], [0.01, 5.49, 19.74], [0.37, 1.98, 30.76], [1.26, 0.72, 28.55], [0.37, 1.97, 26.29], [1.27, 0.73, 23.98], [0.35, 2.03, 21.67], [1.29, 0.73, 19.55], [1.26, 4.47, 30.76], [2.14, 3.22, 28.55], [1.25, 4.47, 26.29], [2.13, 3.22, 24.01], [1.27, 4.45, 21.78], [2.65, 1.79, 17.17], [2.14, 6.97, 30.76], [3.02, 5.72, 28.55], [2.14, 6.96, 26.29], [3.01, 5.72, 24.03], [2.13, 6.92, 21.72], [2.64, 3.95, 19.11], [3.02, 1.98, 30.76], [3.9, 0.72, 28.55], [3.02, 1.97, 26.29], [3.9, 0.73, 24.0], [2.99, 1.99, 21.66], [3.95, 0.74, 19.53], [3.9, 4.47, 30.76], [4.79, 3.22, 28.55], [3.9, 4.47, 26.29], [4.78, 3.21, 24.01], [3.9, 4.44, 21.76], [5.27, 2.79, 18.26]], "largest_force_eV_per_A": 0.051}, "notes_on_the_results": {"warnings": ["The joined cell has rearranged, moving an atom of Mo in Mo by 2.8 Å, and another search could end elsewhere.", "Alone, the slab of YB₁₂ has rearranged, moving an atom of B by 1.8 Å. Its bare levels are that slab's, and the work is measured against it."]}, "run_times": ["structure search with the learned potential PET-MAD and D3 (88 atoms): 240 s on 16 vCPUs (AMD EPYC).", "r²SCAN+rVV10 relaxation of a slab in our DFT code, 7 runs (36 to 88 atoms): 45 to 220 s each on 16 vCPUs (AMD EPYC).", "r²SCAN+rVV10 single point of a slab in our DFT code, 7 runs (36 to 88 atoms): 18 to 102 s each on 16 vCPUs (AMD EPYC, Intel Xeon)."]}